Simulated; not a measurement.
{"material": "amorphous Mg₀.₆P₀.₄O₁.₆ on GaN", "family": "amorphous insulators on GaN and silicon carbide", "design": {"channel": "GaN", "host": "Mg", "guest": "P", "share": 0.4, "nitrogen": 0}, "what": "one periodic stack of amorphous Mg₀.₆P₀.₄O₁.₆ and GaN(0001), with two interfaces", "formula": "Ga120Mg30H18N120O89P20", "method": "Quenched from the melt with the learned potential PET-MAD, and partly relaxed in r²SCAN with the channel's inner planes held. The barriers use this stack's line-up, HSE06 edges for the channel, and dielectric-dependent PBE0 edges for the vibrating glass. The channel is two mirrored halves, whose backs are capped with hydrogen and face each other across a gap.", "check_against_measurements": {"summary": "Barriers for holes were compared with 18 photoemission values from three groups, mostly of simple oxides on GaN. A change of insulator within one group's values was 0.63 eV off, against 1.03 eV for predicting no change, but among the metal oxides alone it was hardly better than predicting no change. Barriers for electrons failed the same check (1.6 eV off, no better than no change), and oxynitrides, the interface's own dipole and the other properties are unchecked.", "properties": {"barrier for holes": {"bar": "missed, with an error in a change of 0.63 eV, where 0.5 was allowed and predicting no change gives 1.03", "least_change_taken_as_resolved": "0.65 eV"}}, "failed": {"barrier for electrons": "an error in a change of 1.63 eV, against a bar of 0.50 and 1.60 for predicting no change"}}, "known_limit": "Against 12 measured cases on GaN and SiC, ten of this method's conduction edges were within about 0.8 eV, as often high as low. MgO's was about 3 eV too low, and that of an oxide of Al and Ti 1.5 eV too high. So a change in the barrier for electrons between insulators was no better than predicting none.", "caveats": ["By our own rule, a cell is partly crystallised if its cations' strongest Bragg peak is over half a perfect crystal's. Glassy ones have 0.15 to 0.4 of it, and some lie between.", "The hybrid's gaps of these glasses can miss those of real films by about 2 eV either way. Silica's is 9.9 eV against a measured 8.9 (Afanas'ev and Stesmans, 2000), and MgO's barriers on GaN are 2.3 eV for holes and 0.1 for electrons, against a measured 1.2 and 2.8 (Supardan and colleagues, 2019)."], "why_null": "On GaN, this method put the conduction edge about 3 eV too low for MgO, and 1.5 eV too high for an oxide of Al and Ti, so it gives no barrier for electrons for insulators like those.", "against_photoemission": "This very pair wasn't compared. In the check's MgO on GaN, the insulator's conduction edge over the channel's valence edge is 2.91 eV below one group's measured value, and the barrier for holes is 1.12 eV above one group's measured value. This design may miss by another amount.", "quench_ps": 14.1, "partly_crystallised": false, "strongest_bragg_peak_of_the_cations": 0.213, "barriers_ev": {"electrons": null, "holes": 2.93}, "r2scan_gap_at_one_k_point_ev": 2.141, "largest_force_left_ev_angstrom": 0.346, "structure_from_learned_potential": {"lattice_angstrom": [[9.567, 5.524, 0.0], [-9.567, 5.524, 0.0], [0.0, 0.0, 48.322]], "sites_fractional": [["Ga", 0.0011, 0.5013, 0.5787], ["Ga", 0.1675, 0.8337, 0.5808], ["Ga", 0.0052, 0.0016, 0.5829], ["Ga", 0.1717, 0.3319, 0.5827], ["Ga", 0.3271, 0.6604, 0.58], ["Ga", 0.3372, 0.1655, 0.5814], ["Ga", 0.4995, 0.5013, 0.5815], ["Ga", 0.6679, 0.8341, 0.5799], ["Ga", 0.5, 0.9947, 0.58], ["Ga", 0.6659, 0.3341, 0.5781], ["Ga", 0.8334, 0.6666, 0.5807], ["Ga", 0.8363, 0.1704, 0.5804], ["N", 0.164, 0.6672, 0.5664], ["N", 0.3367, 0.9976, 0.5673], ["N", 0.1696, 0.1653, 0.5676], ["N", 0.3336, 0.4977, 0.5668], ["N", 0.4985, 0.8294, 0.5674], ["N", 0.5009, 0.3346, 0.5673], ["N", 0.6673, 0.6686, 0.5674], ["N", 0.8369, 0.0033, 0.5687], ["N", 0.6652, 0.1639, 0.5677], ["N", 0.8332, 0.4997, 0.5661], ["N", 0.0006, 0.8339, 0.5675], ["N", 0.0043, 0.334, 0.5678], ["Ga", 0.1665, 0.6673, 0.5265], ["Ga", 0.3334, 0.9997, 0.527], ["Ga", 0.1668, 0.1665, 0.5277], ["Ga", 0.3331, 0.499, 0.5271], ["Ga", 0.4995, 0.8324, 0.5269], ["Ga", 0.4992, 0.3335, 0.527], ["Ga", 0.6665, 0.6664, 0.5271], ["Ga", 0.8349, 0.0006, 0.5275], ["Ga", 0.6664, 0.1659, 0.5267], ["Ga", 0.8337, 0.5008, 0.5263], ["Ga", 0.0002, 0.8338, 0.5274], ["Ga", 0.0018, 0.3335, 0.5272], ["N", 0.0, 0.5, 0.5136], ["N", 0.1667, 0.8333, 0.5136], ["N", 0.0, 0.0, 0.5136], ["N", 0.1667, 0.3333, 0.5136], ["N", 0.3333, 0.6667, 0.5136], ["N", 0.3333, 0.1667, 0.5136], ["N", 0.5, 0.5, 0.5136], ["N", 0.6667, 0.8333, 0.5136], ["N", 0.5, 0.0, 0.5136], ["N", 0.6667, 0.3333, 0.5136], ["N", 0.8333, 0.6667, 0.5136], ["N", 0.8333, 0.1667, 0.5136], ["Ga", 0.0, 0.5, 0.4731], ["Ga", 0.1667, 0.8333, 0.4731], ["Ga", 0.0, 0.0, 0.4731], ["Ga", 0.1667, 0.3333, 0.4731], ["Ga", 0.3333, 0.6667, 0.4731], ["Ga", 0.3333, 0.1667, 0.4731], ["Ga", 0.5, 0.5, 0.4731], ["Ga", 0.6667, 0.8333, 0.4731], ["Ga", 0.5, 0.0, 0.4731], ["Ga", 0.6667, 0.3333, 0.4731], ["Ga", 0.8333, 0.6667, 0.4731], ["Ga", 0.8333, 0.1667, 0.4731], ["N", 0.1667, 0.6667, 0.4599], ["N", 0.3333, 1.0, 0.4599], ["N", 0.1667, 0.1667, 0.4599], ["N", 0.3333, 0.5, 0.4599], ["N", 0.5, 0.8333, 0.4599], ["N", 0.5, 0.3333, 0.4599], ["N", 0.6667, 0.6667, 0.4599], ["N", 0.8333, 1.0, 0.4599], ["N", 0.6667, 0.1667, 0.4599], ["N", 0.8333, 0.5, 0.4599], ["N", 0.0, 0.8333, 0.4599], ["N", 1.0, 0.3333, 0.4599], ["Ga", 0.1667, 0.6667, 0.4194], ["Ga", 0.3333, 1.0, 0.4194], ["Ga", 0.1667, 0.1667, 0.4194], ["Ga", 0.3333, 0.5, 0.4194], ["Ga", 0.5, 0.8333, 0.4194], ["Ga", 0.5, 0.3333, 0.4194], ["Ga", 0.6667, 0.6667, 0.4194], ["Ga", 0.8333, 1.0, 0.4194], ["Ga", 0.6667, 0.1667, 0.4194], ["Ga", 0.8333, 0.5, 0.4194], ["Ga", 0.0, 0.8333, 0.4194], ["Ga", 1.0, 0.3333, 0.4194], ["N", 0.0, 0.5, 0.4061], ["N", 0.1667, 0.8333, 0.4061], ["N", 0.0, 0.0, 0.4061], ["N", 0.1667, 0.3333, 0.4061], ["N", 0.3333, 0.6667, 0.4061], ["N", 0.3333, 0.1667, 0.4061], ["N", 0.5, 0.5, 0.4061], ["N", 0.6667, 0.8333, 0.4061], ["N", 0.5, 0.0, 0.4061], ["N", 0.6667, 0.3333, 0.4061], ["N", 0.8333, 0.6667, 0.4061], ["N", 0.8333, 0.1667, 0.4061], ["Ga", 0.0, 0.5, 0.3656], ["Ga", 0.1667, 0.8333, 0.3656], ["Ga", 0.0, 0.0, 0.3656], ["Ga", 0.1667, 0.3333, 0.3656], ["Ga", 0.3333, 0.6667, 0.3656], ["Ga", 0.3333, 0.1667, 0.3656], ["Ga", 0.5, 0.5, 0.3656], ["Ga", 0.6667, 0.8333, 0.3656], ["Ga", 0.5, 0.0, 0.3656], ["Ga", 0.6667, 0.3333, 0.3656], ["Ga", 0.8333, 0.6667, 0.3656], ["Ga", 0.8333, 0.1667, 0.3656], ["N", 0.1667, 0.6667, 0.3524], ["N", 0.3333, 1.0, 0.3524], ["N", 0.1667, 0.1667, 0.3524], ["N", 0.3333, 0.5, 0.3524], ["N", 0.5, 0.8333, 0.3524], ["N", 0.5, 0.3333, 0.3524], ["N", 0.6667, 0.6667, 0.3524], ["N", 0.8333, 1.0, 0.3524], ["N", 0.6667, 0.1667, 0.3524], ["N", 0.8333, 0.5, 0.3524], ["N", 0.0, 0.8333, 0.3524], ["N", 1.0, 0.3333, 0.3524], ["H", 0.3333, 1.0, 0.3313], ["H", 0.1667, 0.1667, 0.3313], ["H", 0.3333, 0.5, 0.3313], ["H", 0.5, 0.8333, 0.3313], ["H", 0.6667, 0.6667, 0.3313], ["H", 0.6667, 0.1667, 0.3313], ["H", 0.8333, 0.5, 0.3313], ["H", 0.0, 0.8333, 0.3313], ["H", 1.0, 0.3333, 0.3313], ["Ga", 0.0048, 0.5013, 0.0012], ["Ga", 0.1647, 0.8372, 0.9985], ["Ga", 0.993, 0.9939, 0.999], ["Ga", 0.182, 0.3329, 0.9969], ["Ga", 0.3329, 0.6746, 0.003], ["Ga", 0.3275, 0.1793, 0.9994], ["Ga", 0.4963, 0.4898, 0.9993], ["Ga", 0.6597, 0.8336, 0.0026], ["Ga", 0.4963, 0.011, 0.0001], ["Ga", 0.6694, 0.3322, 0.0023], ["Ga", 0.8302, 0.6627, 0.0023], ["Ga", 0.8335, 0.1644, 0.9984], ["N", 0.1646, 0.6717, 0.0145], ["N", 0.3267, 0.0074, 0.0128], ["N", 0.1542, 0.1587, 0.0141], ["N", 0.3375, 0.507, 0.0125], ["N", 0.496, 0.8422, 0.0146], ["N", 0.5037, 0.3322, 0.0141], ["N", 0.662, 0.6635, 0.0129], ["N", 0.8295, 0.9976, 0.0134], ["N", 0.6706, 0.1684, 0.0136], ["N", 0.8363, 0.4989, 0.014], ["N", 0.9953, 0.8291, 0.013], ["N", 0.0071, 0.332, 0.0109], ["Ga", 0.1661, 0.668, 0.0542], ["Ga", 0.332, 0.001, 0.0531], ["Ga", 0.1649, 0.1654, 0.0536], ["Ga", 0.3334, 0.5001, 0.0534], ["Ga", 0.4993, 0.835, 0.0544], ["Ga", 0.4999, 0.3326, 0.0541], ["Ga", 0.6657, 0.6659, 0.0537], ["Ga", 0.834, 0.0005, 0.0536], ["Ga", 0.6674, 0.1662, 0.0538], ["Ga", 0.8342, 0.4998, 0.0543], ["Ga", 0.0006, 0.8338, 0.0535], ["Ga", 0.0016, 0.3322, 0.0524], ["N", 0.0, 0.5, 0.067], ["N", 0.1667, 0.8333, 0.067], ["N", 0.0, 0.0, 0.067], ["N", 0.1667, 0.3333, 0.067], ["N", 0.3333, 0.6667, 0.067], ["N", 0.3333, 0.1667, 0.067], ["N", 0.5, 0.5, 0.067], ["N", 0.6667, 0.8333, 0.067], ["N", 0.5, 0.0, 0.067], ["N", 0.6667, 0.3333, 0.067], ["N", 0.8333, 0.6667, 0.067], ["N", 0.8333, 0.1667, 0.067], ["Ga", 0.0, 0.5, 0.1075], ["Ga", 0.1667, 0.8333, 0.1075], ["Ga", 0.0, 0.0, 0.1075], ["Ga", 0.1667, 0.3333, 0.1075], ["Ga", 0.3333, 0.6667, 0.1075], ["Ga", 0.3333, 0.1667, 0.1075], ["Ga", 0.5, 0.5, 0.1075], ["Ga", 0.6667, 0.8333, 0.1075], ["Ga", 0.5, 0.0, 0.1075], ["Ga", 0.6667, 0.3333, 0.1075], ["Ga", 0.8333, 0.6667, 0.1075], ["Ga", 0.8333, 0.1667, 0.1075], ["N", 0.1667, 0.6667, 0.1207], ["N", 0.3333, 1.0, 0.1207], ["N", 0.1667, 0.1667, 0.1207], ["N", 0.3333, 0.5, 0.1207], ["N", 0.5, 0.8333, 0.1207], ["N", 0.5, 0.3333, 0.1207], ["N", 0.6667, 0.6667, 0.1207], ["N", 0.8333, 1.0, 0.1207], ["N", 0.6667, 0.1667, 0.1207], ["N", 0.8333, 0.5, 0.1207], ["N", 0.0, 0.8333, 0.1207], ["N", 1.0, 0.3333, 0.1207], ["Ga", 0.1667, 0.6667, 0.1612], ["Ga", 0.3333, 1.0, 0.1612], ["Ga", 0.1667, 0.1667, 0.1612], ["Ga", 0.3333, 0.5, 0.1612], ["Ga", 0.5, 0.8333, 0.1612], ["Ga", 0.5, 0.3333, 0.1612], ["Ga", 0.6667, 0.6667, 0.1612], ["Ga", 0.8333, 1.0, 0.1612], ["Ga", 0.6667, 0.1667, 0.1612], ["Ga", 0.8333, 0.5, 0.1612], ["Ga", 0.0, 0.8333, 0.1612], ["Ga", 1.0, 0.3333, 0.1612], ["N", 0.0, 0.5, 0.1745], ["N", 0.1667, 0.8333, 0.1745], ["N", 0.0, 0.0, 0.1745], ["N", 0.1667, 0.3333, 0.1745], ["N", 0.3333, 0.6667, 0.1745], ["N", 0.3333, 0.1667, 0.1745], ["N", 0.5, 0.5, 0.1745], ["N", 0.6667, 0.8333, 0.1745], ["N", 0.5, 0.0, 0.1745], ["N", 0.6667, 0.3333, 0.1745], ["N", 0.8333, 0.6667, 0.1745], ["N", 0.8333, 0.1667, 0.1745], ["Ga", 0.0, 0.5, 0.215], ["Ga", 0.1667, 0.8333, 0.215], ["Ga", 0.0, 0.0, 0.215], ["Ga", 0.1667, 0.3333, 0.215], ["Ga", 0.3333, 0.6667, 0.215], ["Ga", 0.3333, 0.1667, 0.215], ["Ga", 0.5, 0.5, 0.215], ["Ga", 0.6667, 0.8333, 0.215], ["Ga", 0.5, 0.0, 0.215], ["Ga", 0.6667, 0.3333, 0.215], ["Ga", 0.8333, 0.6667, 0.215], ["Ga", 0.8333, 0.1667, 0.215], ["N", 0.1667, 0.6667, 0.2282], ["N", 0.3333, 1.0, 0.2282], ["N", 0.1667, 0.1667, 0.2282], ["N", 0.3333, 0.5, 0.2282], ["N", 0.5, 0.8333, 0.2282], ["N", 0.5, 0.3333, 0.2282], ["N", 0.6667, 0.6667, 0.2282], ["N", 0.8333, 1.0, 0.2282], ["N", 0.6667, 0.1667, 0.2282], ["N", 0.8333, 0.5, 0.2282], ["N", 0.0, 0.8333, 0.2282], ["N", 1.0, 0.3333, 0.2282], ["H", 0.3333, 1.0, 0.2493], ["H", 0.1667, 0.1667, 0.2493], ["H", 0.3333, 0.5, 0.2493], ["H", 0.5, 0.8333, 0.2493], ["H", 0.6667, 0.6667, 0.2493], ["H", 0.6667, 0.1667, 0.2493], ["H", 0.8333, 0.5, 0.2493], ["H", 0.0, 0.8333, 0.2493], ["H", 1.0, 0.3333, 0.2493], ["O", 0.1244, 0.8171, 0.8872], ["P", 0.9668, 0.7425, 0.8814], ["O", 0.6898, 0.3607, 0.9627], ["O", 0.3041, 0.4858, 0.6747], ["O", 0.3219, 0.7088, 0.8073], ["O", 0.4894, 0.8576, 0.8455], ["Mg", 0.6527, 0.8703, 0.781], ["Mg", 0.6641, 0.5166, 0.6358], ["O", 0.5048, 0.1586, 0.6833], ["Mg", 0.8176, 0.4068, 0.7787], ["O", 0.6202, 0.3197, 0.781], ["O", 0.5319, 0.3733, 0.8706], ["O", 0.0568, 0.7943, 0.7315], ["O", 0.964, 0.4812, 0.6178], ["O", 0.3438, 0.3776, 0.9012], ["O", 0.2002, 0.4413, 0.9508], ["O", 0.8232, 0.3567, 0.6596], ["O", 0.9481, 0.5433, 0.7168], ["O", 0.4674, 0.2687, 0.823], ["O", 0.7032, 0.0536, 0.7654], ["O", 0.3708, 0.122, 0.7789], ["O", 0.9452, 0.1275, 0.7737], ["O", 0.4014, 0.1126, 0.8665], ["Mg", 0.1998, 0.9766, 0.8588], ["O", 0.6695, 0.8735, 0.6182], ["O", 0.2585, 0.1027, 0.6714], ["Mg", 0.3401, 0.8744, 0.9453], ["O", 0.8095, 0.9086, 0.6857], ["P", 0.9034, 0.2376, 0.889], ["Mg", 0.1573, 0.8685, 0.6939], ["O", 0.5074, 0.663, 0.9255], ["O", 0.7034, 0.541, 0.6752], ["O", 0.9102, 0.5937, 0.765], ["O", 0.5379, 0.5918, 0.8752], ["O", 0.6924, 0.4821, 0.9192], ["O", 0.8834, 0.3058, 0.7522], ["O", 0.4267, 0.4915, 0.7821], ["Mg", 0.5942, 0.4884, 0.709], ["O", 0.5163, 0.9017, 0.9265], ["O", 0.4642, 0.5348, 0.7314], ["P", 0.5837, 0.8149, 0.9352], ["Mg", 0.9138, 0.9828, 0.8552], ["O", 0.2889, 0.63, 0.6161], ["Mg", 0.653, 0.1305, 0.942], ["O", 0.7934, 0.2606, 0.9046], ["O", 0.7928, 0.1228, 0.702], ["O", 0.4797, 0.7671, 0.6544], ["Mg", 0.6916, 0.1902, 0.6798], ["O", 0.5051, 0.5093, 0.619], ["Mg", 0.9956, 0.8206, 0.6331], ["O", 0.8305, 0.6637, 0.6182], ["O", 0.6969, 0.3533, 0.6177], ["Mg", 0.6928, 0.7325, 0.8958], ["O", 0.8395, 0.2549, 0.7999], ["Mg", 0.7517, 0.4071, 0.8883], ["O", 0.1615, 0.8437, 0.9605], ["Mg", 0.9166, 0.5529, 0.6761], ["O", 0.8887, 0.7606, 0.9065], ["P", 0.195, 0.5144, 0.6883], ["O", 0.1084, 0.0881, 0.8632], ["Mg", 0.9875, 0.8144, 0.9446], ["O", 0.3155, 0.3105, 0.9737], ["P", 0.6201, 0.8358, 0.837], ["O", 0.0245, 0.9992, 0.6204], ["Mg", 0.205, 0.7019, 0.6407], ["O", 0.3249, 0.39, 0.8517], ["O", 0.3024, 0.6893, 0.9647], ["O", 0.4339, 0.7122, 0.7632], ["O", 0.5653, 0.501, 0.9606], ["O", 0.7061, 0.8516, 0.863], ["Mg", 0.1087, 0.5852, 0.8835], ["O", 0.731, 0.886, 0.9216], ["P", 0.1742, 0.565, 0.9489], ["Mg", 0.4086, 0.8022, 0.6903], ["O", 0.3494, 0.1501, 0.6183], ["O", 0.1818, 0.6251, 0.9205], ["O", 0.5879, 0.8788, 0.7076], ["P", 0.2922, 0.7021, 0.7748], ["P", 0.831, 0.3504, 0.6279], ["O", 0.1058, 0.5432, 0.6679], ["Mg", 0.3424, 0.3644, 0.8117], ["O", 0.973, 0.9669, 0.9615], ["O", 0.6611, 0.2718, 0.8542], ["P", 0.8396, 0.1823, 0.7722], ["O", 0.7937, 0.6453, 0.7246], ["Mg", 0.8898, 0.0503, 0.9399], ["O", 0.8103, 0.1414, 0.9612], ["Mg", 0.0528, 0.464, 0.7369], ["P", 0.5042, 0.1901, 0.7945], ["P", 0.1064, 0.1584, 0.7733], ["O", 0.6489, 0.7091, 0.7636], ["O", 0.5462, 0.0997, 0.8102], ["O", 0.606, 0.8195, 0.9664], ["P", 0.3713, 0.1512, 0.6946], ["O", 0.0339, 0.3774, 0.8804], ["P", 0.51, 0.2415, 0.8529], ["Mg", 0.2796, 0.3634, 0.7185], ["O", 0.5009, 0.9665, 0.6219], ["Mg", 0.7197, 0.1459, 0.8312], ["O", 0.9893, 0.7587, 0.6717], ["O", 0.2902, 0.8293, 0.7658], ["O", 0.1705, 0.5607, 0.7687], ["Mg", 0.1926, 0.1619, 0.6345], ["O", 0.2524, 0.6558, 0.8561], ["O", 0.2939, 0.857, 0.6698], ["O", 0.7174, 0.9682, 0.8195], ["Mg", 0.3398, 0.5049, 0.634], ["O", 0.162, 0.2224, 0.8015], ["O", 0.087, 0.015, 0.7693], ["P", 0.4323, 0.4423, 0.875], ["O", 0.8418, 0.1473, 0.8628], ["O", 0.1714, 0.8324, 0.619], ["O", 0.1924, 0.3237, 0.6198], ["Mg", 0.1538, 0.2618, 0.8795], ["Mg", 0.3819, 0.4533, 0.9402], ["O", 0.301, 0.0389, 0.7174], ["O", 0.264, 0.6374, 0.7089], ["O", 0.4823, 0.049, 0.9638], ["Mg", 0.2216, 0.9617, 0.7562], ["P", 0.9269, 0.6483, 0.7354], ["O", 0.2724, 0.8757, 0.8346], ["O", 0.934, 0.8014, 0.8559], ["P", 0.5732, 0.894, 0.6375], ["O", 0.6675, 0.0085, 0.6608], ["O", 0.8238, 0.6298, 0.9617], ["O", 0.0339, 0.5246, 0.9629], ["P", 0.7214, 0.9733, 0.6922], ["O", 0.5712, 0.7133, 0.8185], ["O", 0.8246, 0.2154, 0.6184], ["O", 0.4111, 0.299, 0.7055], ["Mg", 0.8192, 0.74, 0.6872], ["P", 0.6941, 0.4928, 0.9503], ["O", 0.9685, 0.1681, 0.9067], ["O", 0.178, 0.2586, 0.7497], ["P", 0.3254, 0.7762, 0.8367], ["Mg", 0.3387, 0.9979, 0.6401], ["O", 0.922, 0.5834, 0.8786], ["P", 0.4971, 0.6022, 0.7605], ["O", 0.1107, 0.3852, 0.7071]]}, "structure_after_r2scan": {"lattice_angstrom": [[9.567, 5.524, 0.0], [-9.567, 5.524, 0.0], [0.0, 0.0, 48.322]], "sites_fractional": [["Ga", 0.0013, 0.5021, 0.5785], ["Ga", 0.1679, 0.8344, 0.5807], ["Ga", 0.0058, 0.0028, 0.5827], ["Ga", 0.1716, 0.3323, 0.5821], ["Ga", 0.3282, 0.6619, 0.5798], ["Ga", 0.3375, 0.1665, 0.5811], ["Ga", 0.5003, 0.5023, 0.581], ["Ga", 0.6685, 0.8358, 0.5799], ["Ga", 0.5006, 0.9961, 0.58], ["Ga", 0.6663, 0.3351, 0.578], ["Ga", 0.834, 0.6678, 0.5805], ["Ga", 0.8365, 0.1717, 0.5802], ["N", 0.1645, 0.6678, 0.5665], ["N", 0.3372, 0.9983, 0.5673], ["N", 0.17, 0.166, 0.5673], ["N", 0.3341, 0.499, 0.5667], ["N", 0.4995, 0.8312, 0.5674], ["N", 0.5016, 0.3356, 0.5671], ["N", 0.6681, 0.6705, 0.5673], ["N", 0.8373, 0.0047, 0.5687], ["N", 0.6655, 0.165, 0.5676], ["N", 0.8336, 0.5008, 0.5661], ["N", 0.0014, 0.835, 0.5675], ["N", 0.0042, 0.335, 0.5676], ["Ga", 0.1665, 0.6674, 0.5266], ["Ga", 0.3335, 0.9998, 0.527], ["Ga", 0.1669, 0.1666, 0.5275], ["Ga", 0.3332, 0.4992, 0.527], ["Ga", 0.4996, 0.8327, 0.5269], ["Ga", 0.4993, 0.3337, 0.5269], ["Ga", 0.6667, 0.6668, 0.5271], ["Ga", 0.835, 0.0008, 0.5275], ["Ga", 0.6663, 0.166, 0.5267], ["Ga", 0.8337, 0.5011, 0.5263], ["Ga", 0.0003, 0.834, 0.5274], ["Ga", 0.0017, 0.3337, 0.5271], ["N", 0.0, 0.5, 0.5136], ["N", 0.1667, 0.8333, 0.5136], ["N", 0.0, 0.0, 0.5136], ["N", 0.1667, 0.3333, 0.5136], ["N", 0.3333, 0.6667, 0.5136], ["N", 0.3333, 0.1667, 0.5136], ["N", 0.5, 0.5, 0.5136], ["N", 0.6667, 0.8333, 0.5136], ["N", 0.5, 0.0, 0.5136], ["N", 0.6667, 0.3333, 0.5136], ["N", 0.8333, 0.6667, 0.5136], ["N", 0.8333, 0.1667, 0.5136], ["Ga", 0.0, 0.5, 0.4731], ["Ga", 0.1667, 0.8333, 0.4731], ["Ga", 0.0, 0.0, 0.4731], ["Ga", 0.1667, 0.3333, 0.4731], ["Ga", 0.3333, 0.6667, 0.4731], ["Ga", 0.3333, 0.1667, 0.4731], ["Ga", 0.5, 0.5, 0.4731], ["Ga", 0.6667, 0.8333, 0.4731], ["Ga", 0.5, 0.0, 0.4731], ["Ga", 0.6667, 0.3333, 0.4731], ["Ga", 0.8333, 0.6667, 0.4731], ["Ga", 0.8333, 0.1667, 0.4731], ["N", 0.1667, 0.6667, 0.4599], ["N", 0.3333, 1.0, 0.4599], ["N", 0.1667, 0.1667, 0.4599], ["N", 0.3333, 0.5, 0.4599], ["N", 0.5, 0.8333, 0.4599], ["N", 0.5, 0.3333, 0.4599], ["N", 0.6667, 0.6667, 0.4599], ["N", 0.8333, 1.0, 0.4599], ["N", 0.6667, 0.1667, 0.4599], ["N", 0.8333, 0.5, 0.4599], ["N", 0.0, 0.8333, 0.4599], ["N", 1.0, 0.3333, 0.4599], ["Ga", 0.1667, 0.6667, 0.4194], ["Ga", 0.3333, 1.0, 0.4194], ["Ga", 0.1667, 0.1667, 0.4194], ["Ga", 0.3333, 0.5, 0.4194], ["Ga", 0.5, 0.8333, 0.4194], ["Ga", 0.5, 0.3333, 0.4194], ["Ga", 0.6667, 0.6667, 0.4194], ["Ga", 0.8333, 1.0, 0.4194], ["Ga", 0.6667, 0.1667, 0.4194], ["Ga", 0.8333, 0.5, 0.4194], ["Ga", 0.0, 0.8333, 0.4194], ["Ga", 1.0, 0.3333, 0.4194], ["N", 0.0, 0.5, 0.4061], ["N", 0.1667, 0.8333, 0.4061], ["N", 0.0, 0.0, 0.4061], ["N", 0.1667, 0.3333, 0.4061], ["N", 0.3333, 0.6667, 0.4061], ["N", 0.3333, 0.1667, 0.4061], ["N", 0.5, 0.5, 0.4061], ["N", 0.6667, 0.8333, 0.4061], ["N", 0.5, 0.0, 0.4061], ["N", 0.6667, 0.3333, 0.4061], ["N", 0.8333, 0.6667, 0.4061], ["N", 0.8333, 0.1667, 0.4061], ["Ga", 0.0, 0.5, 0.3656], ["Ga", 0.1667, 0.8333, 0.3656], ["Ga", 0.0, 0.0, 0.3656], ["Ga", 0.1667, 0.3333, 0.3656], ["Ga", 0.3333, 0.6667, 0.3656], ["Ga", 0.3333, 0.1667, 0.3656], ["Ga", 0.5, 0.5, 0.3656], ["Ga", 0.6667, 0.8333, 0.3656], ["Ga", 0.5, 0.0, 0.3656], ["Ga", 0.6667, 0.3333, 0.3656], ["Ga", 0.8333, 0.6667, 0.3656], ["Ga", 0.8333, 0.1667, 0.3656], ["N", 0.1667, 0.6667, 0.3524], ["N", 0.3333, 1.0, 0.3524], ["N", 0.1667, 0.1667, 0.3524], ["N", 0.3333, 0.5, 0.3524], ["N", 0.5, 0.8333, 0.3524], ["N", 0.5, 0.3333, 0.3524], ["N", 0.6667, 0.6667, 0.3524], ["N", 0.8333, 1.0, 0.3524], ["N", 0.6667, 0.1667, 0.3524], ["N", 0.8333, 0.5, 0.3524], ["N", 0.0, 0.8333, 0.3524], ["N", 1.0, 0.3333, 0.3524], ["H", 0.3333, 1.0, 0.3313], ["H", 0.1667, 0.1667, 0.3313], ["H", 0.3333, 0.5, 0.3313], ["H", 0.5, 0.8333, 0.3313], ["H", 0.6667, 0.6667, 0.3313], ["H", 0.6667, 0.1667, 0.3313], ["H", 0.8333, 0.5, 0.3313], ["H", 0.0, 0.8333, 0.3313], ["H", 1.0, 0.3333, 0.3313], ["Ga", 0.004, 0.4996, 0.0013], ["Ga", 0.169, 0.837, 0.9993], ["Ga", 0.9926, 0.9931, 0.9996], ["Ga", 0.1801, 0.3285, 0.9958], ["Ga", 0.331, 0.6697, 0.0016], ["Ga", 0.3251, 0.1763, 0.9994], ["Ga", 0.5013, 0.4934, 0.0008], ["Ga", 0.6594, 0.8325, 0.0016], ["Ga", 0.4993, 0.0101, 0.9994], ["Ga", 0.6682, 0.3308, 0.0032], ["Ga", 0.8299, 0.6607, 0.0029], ["Ga", 0.8362, 0.1639, 0.9988], ["N", 0.1657, 0.6694, 0.0144], ["N", 0.3309, 0.0084, 0.0126], ["N", 0.1532, 0.1571, 0.0146], ["N", 0.3374, 0.5031, 0.0117], ["N", 0.4945, 0.8383, 0.0136], ["N", 0.5019, 0.3308, 0.0144], ["N", 0.6643, 0.6655, 0.0133], ["N", 0.8279, 0.9953, 0.0135], ["N", 0.6715, 0.1675, 0.0137], ["N", 0.836, 0.4972, 0.0143], ["N", 0.9969, 0.8275, 0.0129], ["N", 0.008, 0.3317, 0.0111], ["Ga", 0.1664, 0.6677, 0.0541], ["Ga", 0.3329, 0.0017, 0.053], ["Ga", 0.1647, 0.1656, 0.0538], ["Ga", 0.3329, 0.4996, 0.0531], ["Ga", 0.4989, 0.8345, 0.0538], ["Ga", 0.4994, 0.3321, 0.0544], ["Ga", 0.6661, 0.6668, 0.054], ["Ga", 0.8336, 0.0001, 0.0536], ["Ga", 0.6674, 0.1659, 0.0539], ["Ga", 0.8343, 0.4997, 0.0546], ["Ga", 0.0008, 0.8338, 0.0535], ["Ga", 0.0018, 0.3321, 0.0524], ["N", 0.0, 0.5, 0.067], ["N", 0.1667, 0.8333, 0.067], ["N", 0.0, 0.0, 0.067], ["N", 0.1667, 0.3333, 0.067], ["N", 0.3333, 0.6667, 0.067], ["N", 0.3333, 0.1667, 0.067], ["N", 0.5, 0.5, 0.067], ["N", 0.6667, 0.8333, 0.067], ["N", 0.5, 0.0, 0.067], ["N", 0.6667, 0.3333, 0.067], ["N", 0.8333, 0.6667, 0.067], ["N", 0.8333, 0.1667, 0.067], ["Ga", 0.0, 0.5, 0.1075], ["Ga", 0.1667, 0.8333, 0.1075], ["Ga", 0.0, 0.0, 0.1075], ["Ga", 0.1667, 0.3333, 0.1075], ["Ga", 0.3333, 0.6667, 0.1075], ["Ga", 0.3333, 0.1667, 0.1075], ["Ga", 0.5, 0.5, 0.1075], ["Ga", 0.6667, 0.8333, 0.1075], ["Ga", 0.5, 0.0, 0.1075], ["Ga", 0.6667, 0.3333, 0.1075], ["Ga", 0.8333, 0.6667, 0.1075], ["Ga", 0.8333, 0.1667, 0.1075], ["N", 0.1667, 0.6667, 0.1207], ["N", 0.3333, 1.0, 0.1207], ["N", 0.1667, 0.1667, 0.1207], ["N", 0.3333, 0.5, 0.1207], ["N", 0.5, 0.8333, 0.1207], ["N", 0.5, 0.3333, 0.1207], ["N", 0.6667, 0.6667, 0.1207], ["N", 0.8333, 1.0, 0.1207], ["N", 0.6667, 0.1667, 0.1207], ["N", 0.8333, 0.5, 0.1207], ["N", 0.0, 0.8333, 0.1207], ["N", 1.0, 0.3333, 0.1207], ["Ga", 0.1667, 0.6667, 0.1612], ["Ga", 0.3333, 1.0, 0.1612], ["Ga", 0.1667, 0.1667, 0.1612], ["Ga", 0.3333, 0.5, 0.1612], ["Ga", 0.5, 0.8333, 0.1612], ["Ga", 0.5, 0.3333, 0.1612], ["Ga", 0.6667, 0.6667, 0.1612], ["Ga", 0.8333, 1.0, 0.1612], ["Ga", 0.6667, 0.1667, 0.1612], ["Ga", 0.8333, 0.5, 0.1612], ["Ga", 0.0, 0.8333, 0.1612], ["Ga", 1.0, 0.3333, 0.1612], ["N", 0.0, 0.5, 0.1745], ["N", 0.1667, 0.8333, 0.1745], ["N", 0.0, 0.0, 0.1745], ["N", 0.1667, 0.3333, 0.1745], ["N", 0.3333, 0.6667, 0.1745], ["N", 0.3333, 0.1667, 0.1745], ["N", 0.5, 0.5, 0.1745], ["N", 0.6667, 0.8333, 0.1745], ["N", 0.5, 0.0, 0.1745], ["N", 0.6667, 0.3333, 0.1745], ["N", 0.8333, 0.6667, 0.1745], ["N", 0.8333, 0.1667, 0.1745], ["Ga", 0.0, 0.5, 0.215], ["Ga", 0.1667, 0.8333, 0.215], ["Ga", 0.0, 0.0, 0.215], ["Ga", 0.1667, 0.3333, 0.215], ["Ga", 0.3333, 0.6667, 0.215], ["Ga", 0.3333, 0.1667, 0.215], ["Ga", 0.5, 0.5, 0.215], ["Ga", 0.6667, 0.8333, 0.215], ["Ga", 0.5, 0.0, 0.215], ["Ga", 0.6667, 0.3333, 0.215], ["Ga", 0.8333, 0.6667, 0.215], ["Ga", 0.8333, 0.1667, 0.215], ["N", 0.1667, 0.6667, 0.2282], ["N", 0.3333, 1.0, 0.2282], ["N", 0.1667, 0.1667, 0.2282], ["N", 0.3333, 0.5, 0.2282], ["N", 0.5, 0.8333, 0.2282], ["N", 0.5, 0.3333, 0.2282], ["N", 0.6667, 0.6667, 0.2282], ["N", 0.8333, 1.0, 0.2282], ["N", 0.6667, 0.1667, 0.2282], ["N", 0.8333, 0.5, 0.2282], ["N", 0.0, 0.8333, 0.2282], ["N", 1.0, 0.3333, 0.2282], ["H", 0.3333, 1.0, 0.2493], ["H", 0.1667, 0.1667, 0.2493], ["H", 0.3333, 0.5, 0.2493], ["H", 0.5, 0.8333, 0.2493], ["H", 0.6667, 0.6667, 0.2493], ["H", 0.6667, 0.1667, 0.2493], ["H", 0.8333, 0.5, 0.2493], ["H", 0.0, 0.8333, 0.2493], ["H", 1.0, 0.3333, 0.2493], ["O", 0.0824, 0.7911, 0.876], ["P", 0.9301, 0.7094, 0.8845], ["O", 0.6886, 0.3541, 0.963], ["O", 0.306, 0.4878, 0.673], ["O", 0.291, 0.6881, 0.8026], ["O", 0.4214, 0.8108, 0.8449], ["Mg", 0.63, 0.8738, 0.7754], ["Mg", 0.6655, 0.521, 0.6358], ["O", 0.5046, 0.1629, 0.6841], ["Mg", 0.8269, 0.413, 0.7828], ["O", 0.6298, 0.3239, 0.7824], ["O", 0.5005, 0.3343, 0.8729], ["O", 0.051, 0.7934, 0.7316], ["O", 0.9651, 0.484, 0.6176], ["O", 0.3075, 0.3309, 0.9035], ["O", 0.188, 0.4262, 0.9534], ["O", 0.8238, 0.3608, 0.6594], ["O", 0.9392, 0.541, 0.7165], ["O", 0.4637, 0.2684, 0.8221], ["O", 0.7113, 0.0624, 0.7654], ["O", 0.38, 0.1373, 0.7749], ["O", 0.9492, 0.1291, 0.7786], ["O", 0.3585, 0.0826, 0.8602], ["Mg", 0.1598, 0.9532, 0.8511], ["O", 0.6711, 0.879, 0.6182], ["O", 0.2612, 0.1101, 0.6708], ["Mg", 0.3478, 0.8716, 0.9456], ["O", 0.8083, 0.9129, 0.6866], ["P", 0.8703, 0.2069, 0.8885], ["Mg", 0.1561, 0.8676, 0.6942], ["O", 0.499, 0.6352, 0.9277], ["O", 0.7067, 0.5457, 0.6751], ["O", 0.9081, 0.5932, 0.7654], ["O", 0.4949, 0.548, 0.8777], ["O", 0.6746, 0.4693, 0.9201], ["O", 0.8935, 0.3122, 0.7574], ["O", 0.4125, 0.4855, 0.7776], ["Mg", 0.5948, 0.489, 0.7083], ["O", 0.4928, 0.8619, 0.9242], ["O", 0.4715, 0.5473, 0.7289], ["P", 0.5725, 0.7916, 0.9341], ["Mg", 0.8494, 0.9402, 0.8615], ["O", 0.2953, 0.6365, 0.6161], ["Mg", 0.6754, 0.1706, 0.9451], ["O", 0.7688, 0.2397, 0.9052], ["O", 0.7996, 0.1342, 0.7014], ["O", 0.4837, 0.7752, 0.6549], ["Mg", 0.6906, 0.1961, 0.6796], ["O", 0.5062, 0.5108, 0.6185], ["Mg", 0.9965, 0.8235, 0.6331], ["O", 0.8315, 0.667, 0.618], ["O", 0.6981, 0.3571, 0.6175], ["Mg", 0.6586, 0.6964, 0.8927], ["O", 0.8282, 0.2399, 0.8043], ["Mg", 0.7159, 0.3785, 0.8883], ["O", 0.1726, 0.8472, 0.9614], ["Mg", 0.9161, 0.5571, 0.6757], ["O", 0.9095, 0.7379, 0.9142], ["P", 0.2011, 0.5194, 0.6872], ["O", 0.0481, 0.0397, 0.8598], ["Mg", 0.9935, 0.8117, 0.9484], ["O", 0.3008, 0.288, 0.9721], ["P", 0.5456, 0.7778, 0.8367], ["O", 0.0265, 0.0017, 0.6201], ["Mg", 0.2102, 0.7065, 0.6408], ["O", 0.292, 0.347, 0.8536], ["O", 0.293, 0.6776, 0.963], ["O", 0.4304, 0.7154, 0.761], ["O", 0.5559, 0.4859, 0.9625], ["O", 0.6378, 0.8145, 0.8622], ["Mg", 0.0733, 0.5497, 0.8817], ["O", 0.7167, 0.858, 0.9185], ["P", 0.1628, 0.5497, 0.9484], ["Mg", 0.4131, 0.8131, 0.6902], ["O", 0.3488, 0.1521, 0.6179], ["O", 0.1618, 0.5883, 0.9185], ["O", 0.5916, 0.8945, 0.7085], ["P", 0.2819, 0.6995, 0.7702], ["P", 0.8318, 0.3538, 0.6277], ["O", 0.1076, 0.5475, 0.6677], ["Mg", 0.3446, 0.4199, 0.8144], ["O", 0.9667, 0.9609, 0.9624], ["O", 0.628, 0.2341, 0.8553], ["P", 0.8445, 0.1834, 0.776], ["O", 0.789, 0.6455, 0.7254], ["Mg", 0.8657, 0.0243, 0.9402], ["O", 0.8163, 0.1424, 0.9615], ["Mg", 0.0346, 0.4491, 0.7341], ["P", 0.5026, 0.1958, 0.7937], ["P", 0.1141, 0.1681, 0.7757], ["O", 0.6426, 0.7102, 0.7657], ["O", 0.5276, 0.0896, 0.8082], ["O", 0.6141, 0.821, 0.9648], ["P", 0.3692, 0.1543, 0.6946], ["O", 0.9974, 0.3417, 0.8775], ["P", 0.4821, 0.2146, 0.8512], ["Mg", 0.2789, 0.3656, 0.7199], ["O", 0.5026, 0.9713, 0.622], ["Mg", 0.6827, 0.1051, 0.8308], ["O", 0.9893, 0.7628, 0.6718], ["O", 0.2878, 0.8314, 0.762], ["O", 0.1667, 0.5597, 0.7618], ["Mg", 0.1935, 0.1657, 0.6345], ["O", 0.1764, 0.6135, 0.8478], ["O", 0.2945, 0.8625, 0.6697], ["O", 0.6331, 0.8996, 0.816], ["Mg", 0.34, 0.5052, 0.633], ["O", 0.1818, 0.2507, 0.8016], ["O", 0.0972, 0.0242, 0.7741], ["P", 0.3956, 0.3974, 0.8776], ["O", 0.7963, 0.1062, 0.864], ["O", 0.1719, 0.8337, 0.6189], ["O", 0.1923, 0.3255, 0.6191], ["Mg", 0.1149, 0.2183, 0.8763], ["Mg", 0.3658, 0.428, 0.9409], ["O", 0.2953, 0.0403, 0.7169], ["O", 0.2741, 0.6435, 0.7071], ["O", 0.4956, 0.0452, 0.9626], ["Mg", 0.2225, 0.9697, 0.7561], ["P", 0.9221, 0.6471, 0.7359], ["O", 0.2242, 0.8477, 0.8267], ["O", 0.8277, 0.7395, 0.868], ["P", 0.5762, 0.9006, 0.6376], ["O", 0.6709, 0.0159, 0.6608], ["O", 0.8144, 0.6205, 0.963], ["O", 0.026, 0.5192, 0.9628], ["P", 0.725, 0.9833, 0.6925], ["O", 0.4836, 0.6342, 0.8248], ["O", 0.8246, 0.2186, 0.6182], ["O", 0.4092, 0.3015, 0.706], ["Mg", 0.8202, 0.7448, 0.6879], ["P", 0.6866, 0.4858, 0.9511], ["O", 0.9376, 0.1386, 0.9058], ["O", 0.1641, 0.2504, 0.749], ["P", 0.2684, 0.7427, 0.8316], ["Mg", 0.3382, 0.0011, 0.6398], ["O", 0.8893, 0.5514, 0.8803], ["P", 0.4945, 0.6048, 0.7586], ["O", 0.1159, 0.3894, 0.7059]]}, "definitions": "The barrier for holes is the channel's valence edge less the insulator's, and that for electrons is the insulator's conduction edge less the channel's. By our own rule, the glass's valence edge passes over one filled level for every 20 anions, which in oxides usually puts it 0.2 to 0.7 eV under the highest, and with nitrogen can put it further. Its conduction edge passes over up to as many empty levels that are spread over fewer than ten atoms.", "run_times": ["r²SCAN and HSE06 on the channel's crystal (4 atoms): 11 s on 16 vCPUs (Intel Xeon).", "melt, quench and vibrations of the glass with PET-MAD, 6 runs (117 atoms): 2,552 to 2,746 s each on 4 vCPUs (AMD EPYC).", "r²SCAN relaxation of the glass in the DFT code, 6 runs (117 atoms): 123 to 1,277 s each on 16 vCPUs (AMD EPYC, Intel Xeon).", "levels of the glass in the DFT code, once with HSE06 and twice with dielectric-dependent PBE0, 6 runs (117 atoms): 252 to 378 s each on 16 vCPUs (AMD EPYC, Intel Xeon).", "melt and quench of the insulator on the channel with PET-MAD, 10 runs (307 atoms): 865 to 2,162 s each on 16 vCPUs (AMD EPYC, Intel Xeon).", "r²SCAN relaxation of the stack in the DFT code, 10 runs (397 atoms): 474 to 1,137 s each on 16 vCPUs (Intel Xeon)."]}